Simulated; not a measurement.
{"formula": "NdGaO3", "space_group": "Pnma", "property": "relaxed structure and ground state", "method": {"name": "rVV10", "program": "VASP 6.6.1", "in_general": "The crystal is relaxed with density functional theory in VASP, a plane-wave PAW code, using rVV10, a nonlocal van der Waals functional, with spin. DFT starts from a learned potential's guess (PET-MAD or PET-OMat) where that lies near the starting structure, and from the starting structure too where the guess goes far. A few collinear magnetic orders are tried wherever a moment survives, and the relaxation keeps the starting symmetry unless such an order lowers it. All this is at 0 K, for perfectly ordered crystals, without zero-point energy, spin–orbit coupling or a Hubbard U. VASP gives the energies, forces and stresses, and our own optimiser moves the atoms and the cell, with the stress corrected for the finite cutoff.", "caveats": ["Holding 4f in the core can leave false steps in formation energy against La and Lu, which keep it in the valence. We haven't measured them in rVV10. A frozen 4f shell overstates the lanthanides' contraction. In our r²SCAN tests against measured cells, insulators' volumes were typically 2% too large with Pr or Nd and 1 to 2% too small with Dy to Tm, against 0.5% too large with Y, La or Lu.", "Our PAW files hold the 4f electrons of Nd in the core, as those of a trivalent ion, so its 4f moments and levels are left out unless a method treats that shell by name."]}, "notes": ["Nd is calculated as trivalent, with its 4f electrons held in the core, so their moment and levels are left out.", "Holding 4f in the core can leave false steps in formation energy against La and Lu, which keep it in the valence. We haven't measured them in rVV10. A frozen 4f shell overstates the lanthanides' contraction. In our r²SCAN tests against measured cells, insulators' volumes were typically 2% too large with Pr or Nd and 1 to 2% too small with Dy to Tm, against 0.5% too large with Y, La or Lu."], "values": {"volume_Å3_per_atom": 12.17, "density_g_per_cm3": 7.15, "formation_energy_eV_per_atom": -2.798, "band_gap_eV": 3.21, "least_direct_gap_eV": 3.3, "magnetic_order_without_4f_moments": "none"}, "structure": {"cell": {"a": 5.646, "b": 7.837, "c": 5.503}, "sites": [["Nd", "4c", 0.0514, 0.25, 0.488], ["Ga", "4a", 0, 0, 0], ["O", "4c", 0.4776, 0.25, 0.5869], ["O", "8d", 0.2062, 0.5461, 0.7066]], "relaxed_in": "rVV10", "starting_structure": "a measured one from the Crystallography Open Database", "before_relaxation": {"space_group": "Pnma", "cell": {"a": 5.495, "b": 7.687, "c": 5.418}, "sites": [["Nd", "4c", 0.0427, 0.25, 0.4909], ["Ga", "4a", 0, 0, 0], ["O", "4c", 0.4819, 0.25, 0.5803], ["O", "8d", 0.2092, 0.5426, 0.7098]]}}, "measured": ["Measured at an unlisted temperature: a = 5.495 Å, b = 7.687 Å and c = 5.418 Å (Vasylechko et al., Journal of Alloys and Compounds 297, 46, 2000; COD 1522094). The relaxed volume is 6.4% larger. In the measured cell, the relaxed fractional coordinates put every atom within 0.05 Å of its measured place."], "notes_on_the_results": {"notes": ["Relaxed NdGaO₃: space group Pnma, 20 atoms in the primitive cell, 12.17 Å³ per atom, 7.15 g/cm³", "Neighbours: Nd has 8 O at 2.38 to 2.76 Å [2 more O at 3.19 to 3.29 Å]. Ga has 6 O (4 at 2.02 and 2 at 2.04 Å) [GaO₆ octahedron]. O1 has 2 Ga at 2.02 Å (152° apart) and 2 Nd at 2.38 and 2.47 Å. O2 has 2 Ga at 2.02 and 2.04 Å (152° apart) and 3 Nd (1 at 2.41, 1 at 2.61 and 1 at 2.76 Å). The shortest Nd–Ga distance is 3.20 Å, Nd–Nd 3.85 Å and Ga–Ga 3.92 Å.", "Formation energy: −2.798 eV per atom, from double hcp Nd (space group P6_3/mmc), α-Ga (space group Cmce) and O₂ molecules.", "Magnetism: no moments survive from a start with parallel spins. Nd's 4f moment is left out, since its 4f electrons are held in the core.", "Band gap (rVV10): 3.21 eV, indirect, from the zone-boundary point k = (0.5, 0, 0.5) to Γ. The least direct gap is 3.30 eV, at Γ. Here k is in the reciprocal axes of the conventional cell."]}, "run_times": {"this_calculation": ["The learned potential PET-OMat, first guess at the structure, which DFT may not use (20 atoms): 8 s on 4 vCPUs (AMD EPYC).", "VASP, rVV10 single point, 2 runs (20 atoms): 50 s (24 k-points, spin-polarised, light settings) and 84 s (90 k-points) on 32 vCPUs.", "The learned potential PET-OMat, finite-difference Hessian to precondition DFT's relaxation (20 atoms): 10 s on 4 vCPUs (Intel Xeon).", "VASP, rVV10 relaxation (20 atoms, 24 k-points, 3 steps): 2.3 min on 32 vCPUs (Intel Xeon).", "VASP, rVV10 single point with band energies (20 atoms, 36 k-points, bands at 79 k-points): 2.9 min on 32 vCPUs (AMD EPYC).", "Together these used 4.0 vCPU-hours."]}}